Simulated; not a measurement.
{"material": "W(110) on CuAlO₂(01−12) (delafossite structure)", "family": "metal films on ceramics with which they would react", "design": {"metal": "W(110)", "substrate": "CuAlO2(01-12)"}, "interface": "W(110) on CuAlO₂(01−12) (delafossite structure)", "metal_structure": "bcc", "model": "A clean film on a clean face, at 0 K. It is strained to a common cell with at least six of its atoms to a layer, and never to a smaller one or a multiple of that, even where the two lattices match, so it usually meets the face at many different sites. The work of adhesion is the work to part them, or twice the metal's surface energy if that is less. The contact angle follows from it by the Young–Dupré equation.", "method": "r²SCAN+rVV10 with PAW at 450 eV, in the DFT code. The learned potential PET-MAD searched for the face's reconstruction and the film's placing, and DFT relaxed the lowest that it found, with the ceramic's lower half held and the film's outer layers rigid. There is no dipole correction. Each material's crystal and surface energy, and an insulator's band edges, were calculated once beforehand, and aren't among this design's timed runs.", "check_against_measurements": {"summary": "This method failed its check. On 45 pairs that would react, changes in the work of adhesion were 1.3 J/m² from those of liquid drops, mostly read at second hand, where 0.45 was allowed and predicting none gives 0.94. Under half of the large changes had the right sign. The drops' works were divided by 0.78, for temperature. A real drop lies on the products of its reaction, while this film lies on the unreacted crystal. The angle was not scored, and the height and any barrier are unchecked.", "properties": {}}, "caution": "Some of these results are doubtful; see the notes after them.", "work_of_adhesion_J_per_m2": 2.21, "work_to_part_J_per_m2": 2.21, "work_to_part_before_sides_relax_J_per_m2": 4.36, "work_to_part_by_PET_MAD_J_per_m2": 1.55, "given_back_as_sides_relax_J_per_m2": {"film": 0.16, "ceramic": 1.98}, "contact_angle_degrees": 116, "metal_surface_energy_J_per_m2": 3.91, "ceramic_surface_energy_mean_of_both_faces_J_per_m2": 1.3, "first_layer_above_highest_ceramic_atom_angstrom": 1.82, "first_layer_to_nearest_ceramic_atom": {"W–O": {"least_angstrom": 2.11, "mean_angstrom": 2.75, "film_atoms": 12, "film_atoms_near_the_least": 6, "near_means_within_angstrom": 0.35}, "W–Al": {"least_angstrom": 3.02, "mean_angstrom": 3.4, "film_atoms": 12, "film_atoms_near_the_least": 6, "near_means_within_angstrom": 0.35}, "W–Cu": {"least_angstrom": 2.49, "mean_angstrom": 2.74, "film_atoms": 12, "film_atoms_near_the_least": 9, "near_means_within_angstrom": 0.35}}, "in_the_top_angstrom_of_a_cell_of_the_bare_face": "2 O, 1 Cu and 1 Al", "area_angstrom2": 83.3, "film_principal_strains": [-0.0021, -0.0161], "angle_as_laid_between_film_shortest_in_plane_bond_and_face_shortest_repeat_degrees": 46.0, "k_mesh": [3, 3, 1], "electron_barrier_with_HSE06_edges_eV": 1.93, "ceramic_HSE06_gap_on_its_mesh_eV": 3.52, "barrier_range_over_the_middle_atoms_eV": 0.47, "barrier_definition": "The bulk's HSE06 conduction edge, lined up on the electrostatic potential at the slab's middle atoms, less the slab's r²SCAN+rVV10 Fermi level. The range is the span of those atoms' line-ups. That span is between single sites of a thin, relaxed slab, and isn't the mean's error. In 173 test designs the innermost atoms alone moved the mean by at most about 0.25 eV.", "bulk_HSE06_and_r2SCAN_edges_seconds_on_16_CPUs": 15, "crystals": ["CuAlO₂ is indexed in R-3m, with a = 2.836 Å, c = 16.919 Å, as DFT relaxed it. It started from the Materials Project's entry mp-3748, which PET-MAD relaxed first."], "structure_relaxed_by_PET_MAD": {"cell_angstrom": [[-5.671, 5.872, 0.0], [-8.507, -5.872, 0.0], [0.0, 0.0, 28.187]], "elements": ["O", "O", "O", "O", "O", "Al", "Al", "Al", "Al", "Al", "Cu", "Cu", "Cu", "Cu", "Cu", "O", "O", "O", "O", "O", "O", "O", "O", "O", "O", "Al", "Al", "Al", "Al", "Al", "Cu", "Cu", "Cu", "Cu", "Cu", "O", "O", "O", "O", "O", "O", "O", "O", "O", "O", "Cu", "Cu", "Cu", "Cu", "Cu", "Al", "Al", "Al", "Al", "Al", "O", "O", "O", "O", "O", "O", "O", "O", "O", "O", "Al", "Al", "Al", "Al", "Al", "Cu", "Cu", "Cu", "Cu", "Cu", "O", "O", "O", "O", "O", "W", "W", "W", "W", "W", "W", "W", "W", "W", "W", "W", "W", "W", "W", "W", "W", "W", "W", "W", "W", "W", "W", "W", "W", "W", "W", "W", "W", "W", "W", "W", "W", "W", "W", "W", "W", "W", "W", "W", "W", "W", "W", "W", "W", "W", "W", "W", "W"], "positions_angstrom": [[-5.672, -2.733, 5.5], [-8.507, 3.139, 5.5], [-5.672, 3.139, 5.5], [-11.343, -2.733, 5.5], [-8.507, -2.733, 5.5], [-4.254, -1.77, 6.074], [-7.089, 4.103, 6.074], [-4.254, 4.103, 6.074], [-9.925, -1.77, 6.074], [-7.089, -1.77, 6.074], [-11.342, 1.36, 6.016], [-8.507, 1.36, 6.016], [-5.671, 1.36, 6.016], [-2.836, 1.36, 6.016], [-8.507, -4.512, 6.016], [-5.671, -0.469, 6.424], [-2.836, -0.469, 6.424], [-5.671, 5.404, 6.424], [-11.342, -0.469, 6.424], [-8.507, -0.469, 6.424], [-4.254, -2.028, 7.895], [-7.089, 3.844, 7.895], [-4.254, 3.844, 7.895], [-9.925, -2.028, 7.895], [-7.089, -2.028, 7.895], [-5.671, -0.855, 8.34], [-2.836, -0.855, 8.34], [-5.671, 5.018, 8.34], [-11.342, -0.855, 8.34], [-8.507, -0.855, 8.34], [-9.924, 2.053, 8.383], [-7.089, 2.053, 8.383], [-4.253, 2.053, 8.383], [-9.924, -3.819, 8.383], [-7.089, -3.819, 8.383], [-9.924, 0.271, 8.871], [-7.089, 0.271, 8.871], [-4.253, 0.271, 8.871], [-1.418, 0.271, 8.871], [-12.76, 0.271, 8.871], [-5.674, -1.339, 10.213], [-2.844, -1.334, 10.2], [-5.67, 4.544, 10.193], [-11.34, -1.34, 10.2], [-8.502, -1.344, 10.209], [-5.691, -3.128, 10.732], [-8.526, 2.752, 10.669], [-5.651, 2.749, 10.647], [-2.813, 2.733, 10.693], [-8.504, -3.138, 10.753], [-4.256, -0.213, 10.735], [-1.417, -0.227, 10.734], [-12.761, -0.22, 10.734], [-9.925, -0.211, 10.721], [-7.089, -0.19, 10.716], [-11.374, 0.967, 11.306], [-8.53, 0.997, 11.242], [-5.645, 0.998, 11.236], [-2.804, 0.96, 11.286], [-8.512, -4.919, 11.357], [-4.279, -0.667, 12.584], [-1.436, -0.782, 12.535], [-12.751, -0.773, 12.537], [-9.91, -0.678, 12.518], [-7.083, -0.575, 12.517], [-11.355, 0.388, 13.111], [-8.507, 0.537, 13.075], [-5.64, 0.582, 13.076], [-2.832, 0.404, 13.078], [-8.512, -5.585, 13.137], [-4.528, -2.263, 13.89], [-7.387, 3.685, 13.998], [-4.192, 3.758, 14.003], [-9.668, -1.86, 14.005], [-6.982, -1.813, 13.943], [-9.975, 1.413, 13.828], [-7.09, 1.575, 13.72], [-4.141, 1.584, 13.684], [-9.906, -4.781, 14.099], [-7.104, -4.682, 14.044], [-1.98, -0.254, 15.923], [-4.022, 1.708, 15.769], [-5.156, -0.75, 16.002], [-6.337, -3.207, 15.929], [-5.788, 3.72, 16.085], [-6.99, 1.228, 15.826], [-8.199, -1.212, 16.052], [-9.451, -3.673, 15.905], [-8.89, 3.225, 16.078], [-9.986, 0.727, 15.908], [-11.212, -1.701, 16.071], [-13.03, 0.196, 15.95], [-0.499, 0.012, 18.186], [-2.38, 1.942, 18.16], [-3.568, -0.46, 18.178], [-4.76, -2.958, 18.196], [-4.274, 3.891, 18.232], [-5.455, 1.461, 18.181], [-6.628, -0.975, 18.207], [-7.819, -3.448, 18.173], [-7.357, 3.412, 18.215], [-8.527, 0.975, 18.199], [-9.7, -1.47, 18.244], [-11.599, 0.486, 18.195], [-2.032, -0.25, 20.452], [-3.922, 1.707, 20.452], [-5.104, -0.74, 20.452], [-6.285, -3.186, 20.452], [-5.812, 3.665, 20.452], [-6.994, 1.218, 20.452], [-8.176, -1.229, 20.452], [-9.357, -3.676, 20.452], [-8.884, 3.175, 20.452], [-10.066, 0.729, 20.452], [-11.247, -1.718, 20.452], [-13.138, 0.239, 20.452], [-0.496, -0.006, 22.687], [-2.386, 1.952, 22.687], [-3.568, -0.495, 22.687], [-4.749, -2.942, 22.687], [-4.277, 3.909, 22.687], [-5.458, 1.463, 22.687], [-6.64, -0.984, 22.687], [-7.821, -3.431, 22.687], [-7.348, 3.42, 22.687], [-8.53, 0.973, 22.687], [-9.711, -1.474, 22.687], [-11.602, 0.484, 22.687]]}, "structure_relaxed_by_DFT": {"cell_angstrom": [[-5.671, 5.872, 0.0], [-8.507, -5.872, 0.0], [0.0, 0.0, 28.187]], "elements": ["O", "O", "O", "O", "O", "Al", "Al", "Al", "Al", "Al", "Cu", "Cu", "Cu", "Cu", "Cu", "O", "O", "O", "O", "O", "O", "O", "O", "O", "O", "Al", "Al", "Al", "Al", "Al", "Cu", "Cu", "Cu", "Cu", "Cu", "O", "O", "O", "O", "O", "O", "O", "O", "O", "O", "Cu", "Cu", "Cu", "Cu", "Cu", "Al", "Al", "Al", "Al", "Al", "O", "O", "O", "O", "O", "O", "O", "O", "O", "O", "Al", "Al", "Al", "Al", "Al", "Cu", "Cu", "Cu", "Cu", "Cu", "O", "O", "O", "O", "O", "W", "W", "W", "W", "W", "W", "W", "W", "W", "W", "W", "W", "W", "W", "W", "W", "W", "W", "W", "W", "W", "W", "W", "W", "W", "W", "W", "W", "W", "W", "W", "W", "W", "W", "W", "W", "W", "W", "W", "W", "W", "W", "W", "W", "W", "W", "W", "W"], "positions_angstrom": [[-5.672, -2.733, 5.5], [-8.507, 3.139, 5.5], [-5.672, 3.139, 5.5], [-11.343, -2.733, 5.5], [-8.507, -2.733, 5.5], [-4.254, -1.77, 6.074], [-7.089, 4.103, 6.074], [-4.254, 4.103, 6.074], [-9.925, -1.77, 6.074], [-7.089, -1.77, 6.074], [-11.342, 1.36, 6.016], [-8.507, 1.36, 6.016], [-5.671, 1.36, 6.016], [-2.836, 1.36, 6.016], [-8.507, -4.512, 6.016], [-5.671, -0.469, 6.424], [-2.836, -0.469, 6.424], [-5.671, 5.404, 6.424], [-11.342, -0.469, 6.424], [-8.507, -0.469, 6.424], [-4.254, -2.028, 7.895], [-7.089, 3.844, 7.895], [-4.254, 3.844, 7.895], [-9.925, -2.028, 7.895], [-7.089, -2.028, 7.895], [-5.671, -0.855, 8.34], [-2.836, -0.855, 8.34], [-5.671, 5.018, 8.34], [-11.342, -0.855, 8.34], [-8.507, -0.855, 8.34], [-9.924, 2.053, 8.383], [-7.089, 2.053, 8.383], [-4.253, 2.053, 8.383], [-9.924, -3.819, 8.383], [-7.089, -3.819, 8.383], [-9.924, 0.271, 8.871], [-7.089, 0.271, 8.871], [-4.253, 0.271, 8.871], [-1.418, 0.271, 8.871], [-12.76, 0.271, 8.871], [-5.676, -1.346, 10.205], [-2.849, -1.341, 10.185], [-5.673, 4.534, 10.176], [-11.34, -1.349, 10.185], [-8.502, -1.353, 10.201], [-5.699, -3.144, 10.708], [-8.534, 2.742, 10.638], [-5.658, 2.74, 10.617], [-2.814, 2.723, 10.659], [-8.507, -3.156, 10.729], [-4.261, -0.217, 10.725], [-1.419, -0.238, 10.722], [-12.764, -0.236, 10.729], [-9.928, -0.222, 10.717], [-7.092, -0.198, 10.713], [-11.384, 0.956, 11.292], [-8.538, 0.996, 11.22], [-5.651, 1.001, 11.214], [-2.801, 0.96, 11.256], [-8.516, -4.935, 11.341], [-4.283, -0.651, 12.563], [-1.452, -0.794, 12.512], [-12.755, -0.81, 12.518], [-9.91, -0.684, 12.51], [-7.087, -0.566, 12.516], [-11.368, 0.364, 13.085], [-8.513, 0.548, 13.038], [-5.641, 0.602, 13.047], [-2.838, 0.415, 13.037], [-8.525, -5.624, 13.106], [-4.522, -2.22, 13.862], [-7.366, 3.645, 13.942], [-4.149, 3.673, 13.932], [-9.638, -1.921, 13.943], [-6.975, -1.85, 13.901], [-9.99, 1.389, 13.803], [-7.098, 1.596, 13.666], [-4.132, 1.596, 13.645], [-9.918, -4.813, 14.088], [-7.135, -4.731, 14.004], [-1.964, -0.257, 15.866], [-3.992, 1.741, 15.77], [-5.13, -0.736, 15.938], [-6.294, -3.188, 15.898], [-5.773, 3.726, 16.016], [-6.976, 1.238, 15.791], [-8.183, -1.201, 15.984], [-9.414, -3.648, 15.85], [-8.864, 3.225, 16.015], [-9.984, 0.725, 15.846], [-11.191, -1.687, 15.998], [-13.021, 0.196, 15.883], [-0.472, 0.01, 18.118], [-2.363, 1.94, 18.098], [-3.543, -0.473, 18.113], [-4.732, -2.962, 18.134], [-4.247, 3.901, 18.163], [-5.433, 1.462, 18.118], [-6.606, -0.974, 18.13], [-7.796, -3.455, 18.112], [-7.328, 3.414, 18.149], [-8.498, 0.98, 18.135], [-9.674, -1.466, 18.16], [-11.572, 0.488, 18.132], [-2.005, -0.252, 20.383], [-3.896, 1.706, 20.383], [-5.077, -0.741, 20.383], [-6.258, -3.188, 20.383], [-5.786, 3.663, 20.383], [-6.967, 1.216, 20.383], [-8.149, -1.231, 20.383], [-9.33, -3.678, 20.383], [-8.858, 3.174, 20.383], [-10.039, 0.727, 20.383], [-11.221, -1.72, 20.383], [-13.111, 0.237, 20.383], [-0.469, -0.007, 22.619], [-2.36, 1.95, 22.619], [-3.541, -0.497, 22.619], [-4.722, -2.943, 22.619], [-4.25, 3.908, 22.619], [-5.431, 1.461, 22.619], [-6.613, -0.986, 22.619], [-7.794, -3.433, 22.619], [-7.322, 3.418, 22.619], [-8.503, 0.971, 22.619], [-9.685, -1.475, 22.619], [-11.575, 0.482, 22.619]]}, "notes_on_the_results": {"warnings": ["The ceramic's top, from which the height is taken, is at its highest O, and 0.52 Å above the bare face's. Of the atoms in its outer 1 Å, 3 of 10 O have risen by 0.23 to 0.52 Å, 5 of 5 Cu have risen by 0.81 to 0.89 Å, 1 of 5 Al has risen by 0.11 Å and 4 of 10 O have sunk by 0.13 to 0.14 Å. The rest have kept their heights within 0.1 Å.", "By PET-MAD's energies of known phases, these two would react, by 0.16 eV an atom. This is their contact before any new phase has grown."]}, "run_times": ["search of a film's placings with PET-MAD (128 atoms): 95 s on 16 vCPUs (AMD EPYC).", "r²SCAN+rVV10 relaxation of a slab, 5 runs (48 to 128 atoms): 55 to 1,188 s each on 16 vCPUs (Intel Xeon).", "r²SCAN+rVV10 levels of a slab (128 atoms): 127 s on 16 vCPUs (Intel Xeon)."]}